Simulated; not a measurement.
{"formula": "Tl3PuCl6", "space_group": "P2_1/c", "property": "refractive index and optical absorption", "method": {"name": "r²SCAN+rVV10 by independent particles, moved to HSE06's gap, without excitons, local fields, phonons or spin–orbit coupling", "program": "dft", "known_error": "We have no test on magnets, and in our tests on 54 other crystals with direct gaps over 1.2 eV, it missed the refractive index measured below the gap by 3% on average."}, "notes": ["Spin–orbit coupling, which is left out, splits a partly filled f shell, and may change the gap and this spectrum markedly.", "The onsets share the error of HSE06's gap. We have no test on such magnets, and in our tests on four magnetic dioxides of actinides HSE06 missed the measured gap by 0.3 eV on average.", "Coordinates of k are in the reciprocal axes of the conventional cell.", "The remaining notes are on the crystal's structure and ground state.", "A partly filled 5f shell has several states in r²SCAN, and a calculation can end in one that is up to 0.1 eV per atom above the lowest, with another gap and another ranking of the magnetic orders.", "r²SCAN puts the filled 5f levels of plutonium too high and the empty ones too low, so the real gap may be much wider than r²SCAN's, as it was by 1.5 to 2 eV in our tests of three dioxides.", "With spin–orbit coupling a gap in r²SCAN+rVV10 is usually too narrow, so it needn't be nearer the real one than the gap without.", "r²SCAN+rVV10 can choose the wrong magnetic order, or give one to a crystal that really has none."], "caution": "Some of these results are doubtful; see the notes after them.", "values": {"refractive_index_at_long_wavelengths": 1.83, "electronic_permittivity": 3.37, "refractive_index_at_589_nm": 1.87, "refractive_index_at_589_nm_by_polarisation": {"nearly perpendicular to the ab plane": 1.85, "at 5° from a": 1.87, "along b": 1.88}, "birefringence_at_long_wavelengths": 0.034, "birefringence_at_589_nm": 0.037, "abbe_number": 39, "onset_of_direct_absorption_at_1_per_μm_eV": 5.29, "onset_above_band_gap_eV": 1.77, "onset_of_direct_absorption_at_10_per_μm_eV": 5.7, "direct_absorption_at_589_nm_per_μm": 0, "efficiency_of_an_ideal_solar_cell_0.5_μm_thick_by_direct_absorption_percent": 0.1}, "structure": {"cell": {"a": 7.198, "b": 8.319, "c": 12.117, "beta": 120.48}, "sites": [["Tl", "2a", 0, 0, 0], ["Tl", "4e", 0.1987, 0.0913, 0.7438], ["Pu", "2d", 0.5, 0, 0.5], ["Cl", "4e", 0.137, 0.1578, 0.4537], ["Cl", "4e", 0.2753, 0.718, 0.4219], ["Cl", "4e", 0.4193, 0.0684, 0.2609]], "relaxed_in": "r²SCAN+rVV10", "starting_structure": "a calculated one from the Alexandria database"}, "ground_state": {"method": "r²SCAN+rVV10", "program": "dft", "energy_above_hull_meV_per_atom": 50, "magnetic_order": "ferromagnetic", "kind_of_order_is_decided_in_this_method": false}, "notes_on_the_results": {"notes": ["Every transition is moved up by 2.43 eV, which makes the least direct gap 3.57 eV, as in HSE06. The band gap in HSE06 is 3.52 eV, and without phonons nothing is absorbed between the two.", "The transition across r²SCAN+rVV10's least direct gap, at the zone-boundary point k = (0.5, 0.5, −0.5), is forbidden or nearly so: its Kane energy 2|p|²/m is under 0.01 eV. No transition at that point up to 3.0 eV higher has a mean Kane energy of 1 eV.", "Direct absorption that is under 1 per μm, but can still matter in a thick piece, begins at the least direct gap of 3.57 eV.", "Some polarisation reaches 1 per μm at 4.17 eV, but from 4.25 to 5.22 eV none does, and only at 5.38 eV do they all. The first polarisation lies along b and the last nearly perpendicular to the ab plane, 90° apart. In between, the strongest absorption falls back to 0.00 per μm, at 4.68 eV.", "Up to 11 eV, the mean ε₂, smoothed by 0.1 eV, has peaks of 1.1 at 6.4 eV and 6.9 at 9.0 eV.", "The shift exceeds the gap that it corrects, so the strength of the absorption near the edge is uncertain. Where that absorption is strong, the index is uncertain too, even at long wavelengths. In a magnet one shift for all transitions is crude, and those within an ion's own shell, which colour many such crystals, are missing. With Tl and Pu, spin–orbit coupling could lower the edge by anything from almost nothing to about 1.2 eV, and no value from this spectrum is corrected for that. If p, d or f levels of Tl and Pu form a band edge, spin–orbit coupling mixes them, which can brighten a weak or forbidden transition, though not one that parity forbids, and can shrink the spread between polarisations. r²SCAN+rVV10 misplaces the f levels of Pu, so the transitions from or to them are unreliable.", "A weaker band lies below the main absorption, and the onset at 1 per μm may be either's.", "The remaining notes are on the crystal's structure and ground state.", "The ground state's moments on plutonium are the spins alone, without the orbital moments that spin–orbit coupling brings. The real moments on plutonium, and their order, may be quite different, or they may vanish.", "The magnetic order is undecided, since the lowest states are too close to rank with confidence."]}, "run_times": {"this_property": ["HSE06 single point with band energies (20 atoms, 12 k-points, bands at 6 k-points, spin-polarised): 12 min on 16 vCPUs (Intel Xeon).", "HSE06 single point with band energies (20 atoms, 12 k-points, bands at 6 k-points, spin-polarised): 4.8 min on 32 vCPUs (AMD EPYC).", "PBEsol+U single point, 2 runs (20 atoms, 4 k-points, spin-polarised): 8 to 24 s each on 4 vCPUs (AMD EPYC).", "PBEsol+U search for the lowest filling of the orbitals (20 atoms, 4 k-points, spin-polarised, light settings): 51 s on 4 vCPUs (AMD EPYC).", "r²SCAN+rVV10 single point with independent-particle optics, 2 runs (20 atoms, 128 k-points, spin-polarised): 24 min (1 k-point for the optics, 57 empty bands) and 1.7 h (133 empty bands, k·p interpolation between the k-points) on 16 vCPUs (Intel Xeon).", "Together these used 39 vCPU-hours."]}}